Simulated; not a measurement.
{"formula": "Ca2CdSnBr8", "space_group": "P2/m", "property": "refractive index and optical absorption", "method": {"name": "r²SCAN+rVV10 by independent particles, moved to HSE06's gap, without excitons, local fields, phonons or spin–orbit coupling", "program": "dft", "known_error": "In our tests on 54 crystals with direct gaps over 1.2 eV, it missed the refractive index measured below the gap by 3% on average, while Abbe numbers were about a quarter too high, and absorption near the edge was often only half the measured."}, "notes": ["The onsets share the error of HSE06's gap. In our tests on 31 oxides and halides of Zn, Cd, Ga, In, Ge, Sn or Sb, HSE06's gap was nearly always narrower than the measured one, by 0.55 eV on average.", "Coordinates of k are in the reciprocal axes of the conventional cell.", "The remaining notes are on the crystal's structure and ground state.", "The gap of a halide in r²SCAN+rVV10 is typically 25 to 35% too narrow, by our tests."], "caution": "Some of these results are doubtful; see the notes after them.", "structure": {"cell": {"a": 6.476, "b": 8.583, "c": 6.865, "beta": 90.07}, "sites": [["Ca", "2i", 0, 0.2436, 0], ["Cd", "1g", 0.5, 0, 0.5], ["Sn", "1h", 0.5, 0.5, 0.5], ["Br", "2m", 0.2523, 0, 0.8386], ["Br", "2n", 0.2412, 0.5, 0.854], ["Br", "4o", 0.2557, 0.2342, 0.3474]], "relaxed_in": "r²SCAN+rVV10", "starting_structure": "a calculated one from the Alexandria database"}, "values": {"refractive_index_at_long_wavelengths": 1.98, "electronic_permittivity": 3.93, "refractive_index_at_589_nm": 2.06, "refractive_index_at_589_nm_by_polarisation": {"at 39° from a": 2.02, "at 39° from c": 2.06, "along b": 2.08}, "birefringence_at_long_wavelengths": 0.057, "birefringence_at_589_nm": 0.062, "abbe_number": 18, "onset_of_direct_absorption_at_1_per_μm_eV": 3.93, "onset_above_band_gap_eV": 0.44, "onset_of_direct_absorption_at_10_per_μm_eV": 4.02, "direct_absorption_at_589_nm_per_μm": 0, "efficiency_of_an_ideal_solar_cell_0.5_μm_thick_by_direct_absorption_percent": 0.1}, "ground_state": {"method": "r²SCAN+rVV10", "program": "dft", "energy_above_hull_meV_per_atom": 37, "magnetic_order": "none"}, "notes_on_the_results": {"notes": ["Every transition is moved up by 0.58 eV, which makes the least direct gap 3.93 eV, as in HSE06. The band gap in HSE06 is 3.48 eV, and without phonons nothing is absorbed between the two.", "The transition across r²SCAN+rVV10's least direct gap, at a point near k = (0, 0, 0.33), is weak: its Kane energy 2|p|²/m is 0.93 eV, as a mean over polarisations. The first transition at that point whose mean Kane energy is 1 eV or more lies 0.76 eV higher. But absorption is strong just above that gap, so the transition across the least direct gap doesn't describe the edge.", "Some polarisation reaches 1 per μm at 3.93 eV, and at 4.02 eV all of them do, a spread of 0.10 eV. The first polarisation lies at 5° from c and the last nearly perpendicular to the bc plane, 87° apart.", "Up to 11 eV, the mean ε₂, smoothed by 0.1 eV, has peaks of 3.7 at 4.7 eV, 4.5 at 6.2 eV, 5.3 at 7.0 eV and 3.8 at 9.3 eV.", "Spin–orbit coupling, which is left out, narrows the least direct gap by 0.05 eV, and may move the onsets by as much."]}, "run_times": {"this_property": ["HSE06 single point with band energies (12 atoms, 36 k-points, bands at 6 k-points): 13 s on 16 vCPUs (AMD EPYC).", "r²SCAN+rVV10 single point with independent-particle optics (12 atoms, 48 k-points, 24-point k-mesh for the optics, 132 bands, k·p interpolation between the k-points): 55 s on 4 vCPUs (AMD EPYC).", "r²SCAN+rVV10 single point with independent-particle optics (12 atoms, 48 k-points, 1 k-point for the optics, 38 empty bands): 19 s on 4 vCPUs (AMD EPYC).", "Together these used 8.4 vCPU-minutes."]}}